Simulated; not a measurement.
{"formula": "C6H9KO8", "space_group": "P2_1", "property": "relaxed structure and formation energy", "method": {"name": "r²SCAN+rVV10", "program": "dft", "known_error": "On molecular and organic crystals with hydrogen in our tests, none with a Hubbard U, it put 14 formation energies 0.1 eV per atom below their measured enthalpies, and made volumes 5% too small, on average. Its competing phases and elements may have used one too. Put on one zero, their energies agreed within 0.13 meV per atom in nine of ten, but about one magnetic run in fifty ended in another state."}, "notes": ["DFT took every step of the relaxation. No distortion of lower symmetry was looked for, except any that an order of spins or orbitals brings, so the crystal may be unstable against one.", "The hull is built from a list of measured and predicted phases of these elements, in the same method. Most of those were relaxed by a learned potential and then loosely by DFT, which in a few left the potential's cell as it was.", "The formation energy leaves out zero-point energy, which matters with so much hydrogen.", "An organic compound can lie far above the hull and still keep, since its bonds change only over high barriers.", "The groups are judged by their atoms' distances, and leave out bonds to metals.", "A label such as H1 counts that element's sites, in the structure's order.", "The formation energy is relative to bcc K, H₂ molecules, graphite and O₂ molecules.", "Our list of phases has no other structure of this formula, so none was compared.", "The gap in r²SCAN+rVV10 is typically 20 to 30% too narrow, by our tests."], "values": {"formation_energy_eV_per_atom": -0.883, "energy_above_hull_meV_per_atom": 153, "cohesive_energy_eV_per_atom": 4.67, "band_gap_eV": 5.02, "gap_is_direct": false, "least_direct_gap_eV": 5.05, "density_g_per_cm3": 1.96, "volume_Å3_per_atom": 8.78, "magnetic_order": "none", "covalent_groups_of_non_metals_per_formula_unit": {"C6H9O8": 1}, "dimensions_of_bonding": 3, "is_polar": true, "nearest_neighbours_Å": {"H–O": 0.98, "H–C": 1.09, "C–O": 1.23, "K–O": 2.72}, "neighbours": {"K": "9 O at 2.72 to 3.17 Å [1 more O at 3.45 Å]", "H1, H4 and H7": "1 O at 0.98 to 0.99 Å, facing 1 O at 1.66 to 1.74 Å (O–H···O 146 to 174°)", "H2": "2 O at 1.14 and 1.28 Å (178° apart)", "H3, H6, H8 and H9": "1 C at 1.09 to 1.10 Å", "H5": "1 O at 0.98 Å, facing 1 O at 1.78 Å (O–H···O 143°)", "C1 and C4": "2 O at 1.23 to 1.30 Å (126° apart) and 1 C at 1.52 to 1.53 Å", "C2, C3, C5 and C6": "1 H at 1.09 to 1.10 Å, 1 O at 1.40 to 1.42 Å and 2 C at 1.52 to 1.54 Å", "O1": "1 H at 1.14 Å, 1 C at 1.30 Å and 1 K at 2.83 Å", "O2, O3 and O6": "1 H at 0.98 to 0.99 Å, 1 C at 1.41 to 1.42 Å and 1 K at 2.91 to 3.15 Å", "O4": "1 H at 1.28 Å, 1 C at 1.29 Å and 1 K at 3.08 Å", "O5 and O8": "1 C at 1.23 to 1.24 Å and 2 K (1 at 2.72 and 1 at 3.06 to 3.17 Å)", "O7": "1 H at 0.98 Å and 1 C at 1.40 Å"}, "shortest_distances_of_other_pairs_Å": {"K–C": 3.51}, "lowest_mixture_of_other_formulas": [{"formula": "H2O", "space_group": "R-3", "share_of_atoms": 0.5, "formation_energy_eV_per_atom": -1.067, "structure_is_from": "the Materials Project"}, {"formula": "KHCO3", "space_group": "P-1", "share_of_atoms": 0.25, "formation_energy_eV_per_atom": -1.664, "structure_is_from": "the Materials Project"}, {"formula": "C", "share_of_atoms": 0.188}, {"formula": "CO2", "space_group": "Pa-3", "share_of_atoms": 0.062, "formation_energy_eV_per_atom": -1.384, "structure_is_from": "the Materials Project"}], "energy_above_that_mixture_meV_per_atom": 153}, "measured": ["The calculation began from the structure of COD 1563280 (Lv et al., Journal of Solid State Chemistry, 2011, doi:10.1016/j.jssc.2011.03.042).", "Measured: volume 9.23 Å³/atom (296 K, diffraction)."], "structure": {"cell": {"a": 4.742, "b": 10.689, "c": 8.313, "beta": 90.95}, "sites": [["K", "2a", 0.1667, -0.0001, 0.2829], ["H", "2a", -0.014, 0.864, 0.8884], ["H", "2a", 0.0549, 0.2488, 0.5184], ["H", "2a", 0.1459, 1, 0.7241], ["H", "2a", 0.136, 0.1603, 0.9317], ["H", "2a", 0.253, 0.7782, 0.0785], ["H", "2a", 0.2708, 0.5968, 0.3298], ["H", "2a", 0.3808, 0.2446, 0.1315], ["H", "2a", 0.3547, 0.5201, 0.0418], ["H", "2a", 0.4216, 0.4152, 0.3943], ["C", "2a", 0.2797, 0.7689, 0.6368], ["C", "2a", 0.3041, 0.9586, 0.8053], ["C", "2a", 0.3777, 0.6505, 0.2369], ["C", "2a", 0.4024, 0.2344, 0.6794], ["C", "2a", 0.4806, 0.8665, 0.7063], ["C", "2a", 0.4793, 0.0622, 0.8827], ["O", "2a", 0.1177, 0.815, 0.5245], ["O", "2a", 0.1686, 0.894, 0.9321], ["O", "2a", 0.1679, 0.722, 0.1572], ["O", "2a", 0.2538, 0.1775, 0.5714], ["O", "2a", 0.2738, 0.6616, 0.6892], ["O", "2a", 0.3085, 0.1321, 0.9894], ["O", "2a", 0.3039, 0.3102, 0.2012], ["O", "2a", 0.3771, 0.3449, 0.7201]], "relaxed_in": "r²SCAN+rVV10", "before_relaxation": {"source": "a measured one from the Crystallography Open Database", "space_group": "P2_1", "cell": {"a": 4.842, "b": 10.814, "c": 8.463, "beta": 91.41}, "sites": [["K", "2a", 0.1562, 0, 0.2839], ["H", "2a", 0.003, 0.872, 0.895], ["H", "2a", 0.116, 0.2269, 0.537], ["H", "2a", 0.1505, 0.9987, 0.7347], ["H", "2a", 0.162, 0.1539, 0.946], ["H", "2a", 0.263, 0.7659, 0.085], ["H", "2a", 0.3022, 0.5993, 0.3106], ["H", "2a", 0.388, 0.2591, 0.156], ["H", "2a", 0.3906, 0.5179, 0.0527], ["H", "2a", 0.4507, 0.4152, 0.3785], ["C", "2a", 0.2673, 0.7728, 0.6328], ["C", "2a", 0.2902, 0.9597, 0.804], ["C", "2a", 0.391, 0.6486, 0.2291], ["C", "2a", 0.4013, 0.2358, 0.6896], ["C", "2a", 0.4629, 0.8691, 0.7068], ["C", "2a", 0.4645, 0.0598, 0.8847], ["O", "2a", 0.1106, 0.8187, 0.5227], ["O", "2a", 0.1561, 0.8938, 0.9265], ["O", "2a", 0.1831, 0.7163, 0.1465], ["O", "2a", 0.2511, 0.1818, 0.5824], ["O", "2a", 0.2672, 0.666, 0.6809], ["O", "2a", 0.3015, 0.1282, 0.9925], ["O", "2a", 0.3272, 0.3129, 0.2007], ["O", "2a", 0.3842, 0.3445, 0.7289]]}}, "notes_on_the_results": {"notes": ["The relaxed crystal is itself among the listed phases, and the Materials Project or the COD lists a sample in its space group.", "No moments survive from a start with parallel spins.", "The band gap is indirect, from a point near k = (0.14, 0, 0) to the zone-boundary point k = (0.5, 0, −0.5). The least direct gap lies at the zone-boundary point k = (0.5, 0, −0.5). Here k is in the reciprocal axes of the conventional cell."]}, "run_times": {"relaxation_and_ground_state": ["The learned potential PET-MAD, first guess at the structure, which DFT may not use (48 atoms): 21 s on 4 vCPUs (AMD EPYC).", "r²SCAN+rVV10 single point, 4 runs (48 atoms): from 19 s (36 k-points, spin-polarised) to 22 s (96 k-points) on 16 vCPUs (AMD EPYC), summing to 80 s.", "r²SCAN+rVV10 relaxation, 3 runs (48 atoms): from 19 s (16 k-points, 11 steps) to 33 s (36 k-points, 11 steps) on 16 vCPUs (AMD EPYC), summing to 80 s.", "r²SCAN+rVV10 single point with band energies, 2 runs (48 atoms, 36 k-points): 18 s (bands at 27 k-points) and 39 s (bands at 80 k-points) on 16 vCPUs (AMD EPYC).", "Together these used 59 vCPU-minutes."]}}